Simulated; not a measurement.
{"film": "amorphous Ga–Zn oxide (Ga:Zn = 5:1)", "defect": "an oxygen vacancy", "method": "Plane-wave PAW DFT in VASP 6.6.1, with the potentials In_d, Ga_d_GW, Zn, O and H, at 450 eV, in a periodic amorphous cell of about 72 metal atoms, made self-consistent at the one k-point (¼, ¼, ¼). Each run begins with a rough one in PBEsol, which in a charged cell gives a BRMIX warning, as it starts from neutral atoms. Every run is a single point at a structure that r²SCAN relaxed in our DFT code, in a cell that a learned potential had quenched. A defect's structure is a minimum from a search about one site. It needn't be the lowest there, nor its charge the stable one. The cell has one defect for about 100 O, and a uniform background cancels any charge. Its O are matched to the perfect film's by the least movement, which also names any vacant site, and a distance from the defect is from the nearest of that site and its H. r²SCAN and LAK are meta-GGAs, and HSE06 is a screened hybrid. A shift is a core electron's binding energy, as XPS sees it, less its element's mean in the perfect cell. An initial-state shift has no hole, and is that of the depth of r²SCAN's 1s level, for the metals too. A shift with the hole comes from the cost in total energy of taking an electron from one atom's O 1s, In 3d, Ga 2p or Zn 2p shell and out of the cell, while the valence electrons relax, without spin, and the atoms and the other core electrons are held. That cost less the 1s level's depth is set against its mean over eight O, or two atoms of that metal, drawn at random from the perfect cell, and the difference is added to the initial-state shift. A defect's cell is aligned with the perfect one on the levels of the half of the atoms that lie furthest from the defect. The atoms described are any hydroxyl's O, the nearest metal to any H on metal and, where electrons are trapped, the nearby metal or pair of metals whose spheres gain most s electrons in r²SCAN. Beside an H, those must also match the metals that hold the electrons in our DFT code. If that leaves no O or no metal, the most changed one is added, which is that within 4 Å whose 1s level the defect moves most, up or down. In, Ga and Zn count as bonded to O within 2.65, 2.35 and 2.5 Å, and to H within 2.45, 2.2 and 2.25, and H to O within 1.3.", "film's_making": "The film is modelled by 8 cubic, periodic and stoichiometric cells of 174 atoms, with no surface and no hydrogen of their own. A learned potential cooled each from a melt, at 10 K/ps from 1,900 to 700 K, at no pressure. r²SCAN relaxed the cells to zero pressure, though a cube keeps a shear stress of about 1 GPa, and aged them: it put a vacancy (neutral, and +2) or a proton at each O, or a hydride beside each metal atom, relaxed, undid that and relaxed again, and kept any form that was over 0.04 eV lower with no O–O or metal–metal bond. A wider search can still find lower ones. A sputtered or ALD film isn't made so, and its structure may differ.", "known_errors": "An initial-state shift can have the wrong sign beside a defect: in our first 450 or so defects, r²SCAN's hole added 0.4 to 1.0 eV at a hydroxyl, and took 0.3 to 1.0 eV from a metal with trapped electrons, 0.2 ± 0.1 from a hydride's metal and 0.1 ± 0.2 from an O beside a vacancy. Beside a charged defect that was alone, with no free carriers, the shifts would be roughly 0.2 eV higher for each positive charge and lower for each negative one, which can be 100% of them, and that isn't added. The few drawn atoms leave the zero of the shifts with a hole unsure by about 0.04 eV, or 8% of a shift of 0.5 eV. In five defects' cells, a cutoff of 600 eV or four k-points moved r²SCAN's shifts by at most 0.01 eV, or 2% of their mean size. Between gases, such shifts were within about 5% of those of PySCF with all electrons, though each metal had only two or three gases. No larger cell was tried, and no second code has repeated a film.", "lab_check": "Against hydroxyls' measured O 1s shifts in eight crystalline hydroxides and oxyhydroxides, r²SCAN's were 14% (0.16 eV) off on average, mostly too small, which passes our bar of 25%. LAK's and HSE06's were 12% off. In amorphous InGaZnO₄, ZnGa₂O₄ and ZnAl₂O₄, seven separations of O 1s from a metal's line, less the same in that metal's own oxide, were 92% (0.23 eV) off in r²SCAN, which misses that bar, though the sources themselves scatter by 0.1 to 0.3 eV. The shifts of metal–metal bonds in GaSe and InSe had the right sign and were 33% too small, but are too few for a test. No shift at a vacancy or a hydride was checked.", "series": "XPS shifts: oxygen vacancies in amorphous Ga–Zn oxide (Ga:Zn = 5:1)", "cell": {"name": "cell 4, site 165", "atoms_with_no_defect": "Ga60 Zn12 O102", "side_Å": 12.78, "film's_density_g/cm³": 5.2}, "charge": "+2", "metals_about_the_vacant_site_in_the_perfect_film": "Ga3", "atoms_within_4_Å_of_the_defect_or_described_below,_by_their_numbers_in_this_cell,_xyz_in_Å": "the vacant site: 0.00 0.00 0.00; Ga 40: -0.25 -0.57 1.33; O 159: 1.25 0.42 0.91; O 75: -0.04 -1.86 -0.38; Ga 43: 1.69 0.71 -0.85; O 89: -1.97 -0.17 0.61; O 94: 0.76 0.59 -2.44; Ga 28: -2.31 1.55 -0.08; O 95: 0.63 -2.11 2.04; Ga 32: -1.23 -2.16 -1.69; O 110: -1.14 2.54 1.17; O 73: -1.40 2.35 -1.50; O 162: 1.67 2.56 -0.69; O 153: -0.64 0.27 3.07; O 82: 3.25 -0.38 -0.98; Ga 33: 0.78 -3.30 0.47; O 79: -2.13 -0.86 -2.57; Zn 69: 2.83 1.00 1.98; Ga 0: -0.24 2.10 -3.04; Zn 66: 0.41 3.58 0.87; O 161: 2.64 -2.86 -0.05; Zn 67: -3.47 -1.06 1.51", "atoms": [{"line": "O 1s of atom 153", "is": "the most changed O within 4 Å", "neighbours_(and_how_many_O_each_metal_has)": "Ga at 1.84 Å (4 O), Ga at 1.87 Å (4 O), Ga at 1.97 Å (5 O)", "from_the_defect_Å": 3.14, "in_the_perfect_film": "Ga at 1.89 Å (4 O), Ga at 1.91 Å (4 O), Ga at 1.91 Å (4 O)", "moved_from_there_Å": 0.16, "initial-state_shift_in_r²SCAN_eV": -0.15, "of_which_the_change_from_the_perfect_film_eV": -1.11, "shift_with_the_hole_eV": {"r²SCAN": -0.11, "LAK": -0.1, "HSE06": -0.11}}, {"line": "Zn 2p of atom 67", "is": "the most changed metal within 4 Å", "neighbours": "O at 1.96, 1.96, 2.07 and 2.08 Å; nearest metal Ga at 2.92 Å", "from_the_defect_Å": 3.93, "in_the_perfect_film": "O at 1.94, 1.95, 1.99 and 2.11 Å; nearest metal Ga at 2.83 Å", "moved_from_there_Å": 0.3, "initial-state_shift_in_r²SCAN_eV": -0.29, "of_which_the_change_from_the_perfect_film_eV": -0.44, "shift_with_the_hole_eV": {"r²SCAN": -0.25, "LAK": -0.25, "HSE06": -0.26}}], "other_atoms_within_4_Å": {"columns": "the atom (and its neighbours), its distance from the defect in Å, its initial-state shift in r²SCAN, and the change in that from the perfect film, in eV", "rows": ["Ga 40 (5 O, was 4 O) 1.47 -0.28 -0.39", "O 159 (Ga2Zn) 1.61 -0.43 0.00", "O 75 (Ga3) 1.90 -0.35 -0.23", "Ga 43 (4 O) 2.02 -0.35 -0.23", "O 89 (Ga2Zn) 2.07 -0.22 -0.44", "O 94 (Ga3) 2.63 -0.16 0.07", "Ga 28 (5 O, was 4 O) 2.79 -0.27 -0.29", "O 95 (Ga3) 3.00 -0.33 -0.28", "Ga 32 (4 O) 3.01 -0.26 -0.27", "O 110 (Ga2Zn) 3.02 -0.80 -0.89", "O 73 (Ga3) 3.12 -0.43 -0.41", "O 162 (Ga2Zn) 3.14 -0.69 -0.45", "O 82 (Ga3) 3.41 -0.19 0.01", "Ga 33 (5 O) 3.42 0.17 0.14", "O 79 (Ga2Zn) 3.45 -0.24 -0.24", "Zn 69 (4 O) 3.59 -0.54 -0.36", "Ga 0 (5 O) 3.71 -0.32 0.00", "Zn 66 (4 O) 3.71 0.08 -0.31", "O 161 (Ga3) 3.89 0.25 0.52"]}, "initial-state_shifts_in_r²SCAN_of_the_cell's_101_O": {"mean_change_from_the_perfect_film_of_the_12_within_4_Å_eV": -0.29, "greatest_eV": {"here": 0.98, "at_the_same_sites_in_the_perfect_film": 0.96}, "number_over_+0.8_eV": {"here": 4, "at_the_same_sites_in_the_perfect_film": 2}}, "rough_addition_to_the_shifts_beside_the_defect_if_it_were_alone,_with_no_background_or_free_carriers,_as_a_point_charge_in_the_film's_calculated_static_permittivity_eV": 0.48, "mean_seconds_for_one_hole_on_16_vCPUs,_with_the_last_two_starting_from_r²SCAN's_orbitals": {"the start in PBEsol": 296, "r²SCAN": 477, "LAK": 506, "HSE06": 4378}, "run_times": ["r²SCAN ground state, with core levels and field gradients, in VASP, 2 runs (173 to 174 atoms): 527 to 1,061 s each on 16 vCPUs (AMD EPYC, Intel Xeon).", "single points with a core hole in r²SCAN, then LAK, then HSE06, in VASP, 2 runs (173 atoms): 4,675 to 6,643 s each on 16 vCPUs (AMD EPYC, Intel Xeon).", "LAK ground state, with core levels and field gradients, in VASP (173 atoms): 637 s on 16 vCPUs (AMD EPYC).", "HSE06 ground state, with core levels and field gradients, in VASP (173 atoms): 3,140 s on 16 vCPUs (Intel Xeon)."]}